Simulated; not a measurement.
{"formula": "V2Fe2Au", "space_group": "P4/mbm", "property": "electric field gradients and quadrupole couplings", "method": {"name": "r²SCAN", "program": "dft", "known_error": "These runs use the DFT code's usual PAW data, as the ground state did."}, "notes": ["The gradients are for atoms at rest. Vzz is the tensor's principal value of largest size. A coupling is the size of eQVzz/h, for the isotope's tabulated quadrupole moment Q (Stone, IAEA, INDC(NDS)-0833, 2021).", "Spin–orbit coupling is left out, which can move the gradients at and beside Au. In our tests it moved some heavy elements' by next to nothing, and Bi's in Bi₂Se₃ by over half.", "The gradients are those of the magnetic state, whose order, uneven filling of the orbitals or slight distortion can give a site a gradient or an asymmetry that the structure's symmetry forbids. Where it makes a site's atoms differ, the largest is given. An NQR line leaves out the hyperfine field of that order, which would split it.", "The remaining notes are on the crystal's structure and ground state.", "r²SCAN puts the magnetic metals Cr, Fe and Co too low in energy beside many of their compounds, so one that has been made can seem unstable, most of all where that element is among its competing phases.", "r²SCAN can give a metal moments that are too large, or that the real one lacks, and can choose the wrong order.", "r²SCAN's large moments on V made several metals' volumes over 5% too large in our tests."], "caution": "Some of these results are doubtful; see the notes after them.", "values": {"sites": {"V": {"Vzz_1e21_V_per_m2": 3.91, "asymmetry": 0.34, "isotope": "51V", "quadrupole_coupling_size_MHz": 4.92, "highest_NQR_line_MHz": 1.04}, "Fe": {"Vzz_1e21_V_per_m2": -2.48, "asymmetry": 0.99}, "Au": {"Vzz_1e21_V_per_m2": 16.8, "asymmetry": 0.0, "Vzz_axis": "along c (towards a neighbouring Au)", "isotope": "197Au", "quadrupole_coupling_size_MHz": 222, "highest_NQR_line_MHz": 111}}}, "structure": {"cell": {"a": 6.933, "c": 2.843}, "sites": [["V", "4g", 0.1652, 0.6652, 0], ["Fe", "4h", 0.3696, 0.8696, 0.5], ["Au", "2b", 0, 0, 0.5]], "relaxed_in": "r²SCAN", "starting_structure": "a calculated one from the Alexandria database"}, "ground_state": {"method": "r²SCAN", "program": "dft", "energy_above_hull_meV_per_atom": 226, "magnetic_order": "ferrimagnetic"}, "notes_on_the_results": {"notes": ["By Löwdin's projections in the DFT code, Au's d orbitals hold 9.62 electrons, and dxy + dx²−y² − (dxz + dyz)/2 − dz² is −0.06, with z along the axis of Vzz. These counts move charge from anions to cations, so they compare only between sites with like neighbours, and to about 0.03 electron. A positive imbalance makes Vzz more positive, but uneven p orbitals, which aren't counted, often outweigh it.", "The gradient at Au is less sure than the known error says. Those of linear gold(I) were 11 to 38% too small, and those of square-planar gold(III) up to 1.9 mm/s off, most of all where the measured one is near zero.", "At V and Fe, a coarser mesh of k-points may change the gradient by up to a quarter, or by 0.04 × 10²¹ V/m² where it is small.", "Where the asymmetry is near 1, Vzz's sign and axis say little."]}, "run_times": {"this_property": ["r²SCAN single point with electric field gradients (10 atoms, 2,916 k-points, spin-polarised): 58 s on 16 vCPUs (Intel Xeon).", "r²SCAN single point with electric field gradients on a coarser k-mesh as a check (10 atoms, 1,372 k-points, spin-polarised): 99 s on 4 vCPUs (Intel Xeon).", "r²SCAN single point (10 atoms, 600 k-points, spin-polarised): 3.2 min on 4 vCPUs (Intel Xeon).", "Together these used 35 vCPU-minutes."]}}